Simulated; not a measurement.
{"formula": "C18H28N2O9", "space_group": "C2", "property": "band gap", "method": {"name": "HSE06, without phonons or spin–orbit coupling, but for the values that name the coupling", "program": "dft", "known_error": "In our tests on crystals of molecules or rare-gas atoms, HSE06's gap was 2 to 4.6 eV narrower than our G₀W₀'s and 3.8 narrower than one measured band gap, though 0.3 above one edge of absorption."}, "notes": ["HSE06's band edges were sought on its k-mesh, at points where the ground state's bands lie at or near their edges, and where its own levels pointed to a narrower gap. So a place that symmetry doesn't fix is usually taken from those bands, and is only rough.", "Coordinates of k are in the reciprocal axes of the conventional cell."], "values": {"band_gap_eV": 5.36, "gap_type": "indirect", "valence_top_at": "zone-boundary point k = (1, 0, −0.5)", "conduction_bottom_at": "near k = (0.33, 0, −0.33)", "least_direct_gap_eV": 5.4, "least_direct_gap_at": "near k = (0.64, 0, −0.51)", "band_gap_with_spin_orbit_eV": 5.36}, "structure": {"cell": {"a": 9.983, "b": 7.096, "c": 13.832, "beta": 92.54}, "sites": [["C", "4c", 0.1153, 0, 0.3981], ["C", "4c", 0.1229, 0.652, 0.1385], ["C", "4c", 0.1181, 0.4484, 0.6441], ["C", "4c", 0.1524, 0.8469, 0.3426], ["C", "4c", 0.1551, 0.6011, 0.5881], ["C", "4c", 0.1736, 0.157, 0.742], ["C", "4c", 0.2114, 0.1281, 0.433], ["C", "4c", 0.2138, 0.3195, 0.6795], ["C", "4c", 0.2252, 0.1741, 0.8478], ["H", "4c", 0.0109, 0.0196, 0.4142], ["H", "4c", 0.0138, 0.4287, 0.6612], ["H", "4c", 0.0437, 0.0393, 0.046], ["H", "4c", 0.0643, 0.1466, 0.7416], ["H", "4c", 0.0763, 0.7484, 0.3159], ["H", "4c", 0.0844, 0.3882, 0.8769], ["H", "4c", 0.0798, 0.6999, 0.5609], ["H", "4c", 0.0989, 0.7611, 0.9134], ["H", "4c", 0.1789, 0.3179, 0.1614], ["H", "4c", 0.179, 0.064, 0.89], ["H", "4c", 0.1829, 0.2477, 0.4764], ["H", "4c", 0.2062, 0.3525, 0.9625], ["H", "4c", 0.2105, 0.0229, 0.7145], ["H", "4c", 0.2385, 0.4666, 0.8605], ["O", "2a", 0, 0.1252, 0], ["O", "4c", 0.0553, 0.7941, 0.1133], ["O", "4c", 0.0765, 0.4901, 0.1543], ["O", "4c", 0.1967, 0.743, 0.9325], ["O", "4c", 0.2468, 0.2135, 0.1613], ["N", "4c", 0.1852, 0.3566, 0.8891]], "relaxed_in": "r²SCAN+rVV10", "starting_structure": "a measured one from the Crystallography Open Database"}, "ground_state": {"method": "r²SCAN+rVV10", "program": "dft", "energy_above_hull_meV_per_atom": 223, "band_gap_eV": 4.51, "magnetic_order": "none"}, "notes_on_the_results": {"notes": ["Spin–orbit coupling doesn't change the gap in r²SCAN on this structure, and so is taken not to change HSE06's."]}, "run_times": {"this_property": ["HSE06 single point with band energies (57 atoms, 16 k-points, bands at 5 k-points): 40 s on 16 vCPUs (Intel Xeon).", "r²SCAN single point, 2 runs (57 atoms): 7 s (24 k-points) and 17 s (96 k-points) on 16 vCPUs (AMD EPYC).", "r²SCAN single point with band energies, 2 runs (57 atoms, 24 k-points): 24 s (bands at 34 k-points) and 25 s (bands at 51 k-points) on 16 vCPUs.", "r²SCAN+SOC single point with band energies (57 atoms, 24 k-points, with a search for the band edges over many further k-points): 3.3 min on 16 vCPUs (Intel Xeon).", "Together these used 83 vCPU-minutes.", "Of these, the runs added for a study of the band edges with spin–orbit coupling (methods run: r²SCAN, r²SCAN+SOC) used 73 vCPU-minutes.", "A calculation may also rest on runs that weren't added for it."]}}